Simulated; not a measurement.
{"formula": "La4NiAu", "space_group": "P2_1/m", "property": "relaxed structure and formation energy", "method": {"name": "r²SCAN", "program": "our DFT code", "known_error": "On alloys and other crystals with few anions or none in our tests, it missed measured formation enthalpies by 0.05 eV per atom and volumes by 1.5% on average. Its competing phases and elements may have used any of our builds. Put on one zero, their energies agreed within 0.13 meV per atom in nine of ten, but about one magnetic run in fifty ended in another state."}, "notes": ["A learned potential took the relaxation's first steps, and DFT finished it. No distortion of lower symmetry was looked for, except any that an order of spins or orbitals brings, so the crystal may be unstable against one.", "The values with spin–orbit coupling rest on a further run, with no atom moved and the spins started along c. All the others leave it out. In our tests on six compounds, our DFT code and VASP differed by 0.01 eV per atom on average in the coupling's effect on the formation energy.", "The hull is built from a list of measured and predicted phases of these elements, in the same method. Most of those were relaxed by a learned potential and then loosely by DFT, which in a few left the potential's cell as it was.", "In our tests the cohesive energies of 22 transition metals missed by 0.4 eV per atom on average, and a compound carries its elements' errors in proportion.", "The states at the Fermi level are averaged over about 0.1 eV.", "A label such as La1 counts that element's sites, in the structure's order.", "The formation energy is relative to double hcp La, ferromagnetic fcc Ni and fcc Au.", "Our list of phases has no other structure of this formula, so none was compared."], "caution": "Some of these results are doubtful; see the notes after them.", "structure": {"cell": {"a": 6.497, "b": 7.279, "c": 8.049, "beta": 108.28}, "sites": [["La", "2e", 0.0608, 0.25, 0.4108], ["La", "2e", 0.0684, 0.25, 0.8744], ["La", "4f", 0.4871, 0.004, 0.2672], ["Ni", "2e", 0.7149, 0.25, 0.5553], ["Au", "2e", 0.7153, 0.25, 0.0546]], "relaxed_in": "r²SCAN", "before_relaxation": {"source": "a calculated one from the Alexandria database", "space_group": "P2_1/m", "cell": {"a": 6.452, "b": 7.252, "c": 8.152, "beta": 108.66}, "sites": [["La", "2e", 0.064, 0.25, 0.4096], ["La", "2e", 0.0712, 0.25, 0.8752], ["La", "4f", 0.4892, 0.0036, 0.2692], ["Ni", "2e", 0.7141, 0.25, 0.5549], ["Au", "2e", 0.7146, 0.25, 0.0538]]}}, "values": {"formation_energy_eV_per_atom": -0.392, "energy_above_hull_meV_per_atom": 30, "cohesive_energy_eV_per_atom": 4.36, "band_gap_eV": 0.0, "states_at_fermi_level_per_eV_per_atom": 0.88, "unenhanced_sommerfeld_coefficient_mJ_per_K2_per_mol_of_atoms": 2.08, "density_g_per_cm3": 7.45, "volume_Å3_per_atom": 30.12, "magnetic_order": "antiferromagnetic", "kind_of_order_is_decided_in_this_method": true, "net_moment_μB_per_formula_unit": 0.0, "formation_energy_with_spin_orbit_eV_per_atom": -0.402, "band_gap_with_spin_orbit_eV": 0.0, "states_at_fermi_level_with_spin_orbit_per_eV_per_atom": 0.89, "dimensions_of_bonding": 3, "is_polar": false, "nearest_neighbours_Å": {"La–Ni": 2.84, "La–Au": 3.04}, "neighbours": {"La1": "1 Ni at 2.84 Å, 1 Au at 3.04 Å (Ni–La–Au 87°) and 9 La at 3.72 to 4.08 Å [3 more Ni at 3.90 to 4.04 Å]", "La2": "1 Ni at 2.86 Å, 4 Au (1 at 3.07, 2 at 3.88 and 1 at 3.99 Å) and 7 La (1 at 3.72, 4 at 3.89 and 2 at 3.90 Å)", "La3": "2 Ni at 2.89 and 2.94 Å, 2 Au at 3.12 and 3.15 Å and 9 La at 3.58 to 3.97 Å", "Ni": "6 La at 2.84 to 2.94 Å [trigonal prism]", "Au": "9 La (6 at 3.04 to 3.15 and 3 at 3.88 to 3.99 Å)"}, "lowest_mixture_of_other_formulas": [{"formula": "La7Ni3", "space_group": "P6_3mc", "share_of_atoms": 0.476, "formation_energy_eV_per_atom": -0.2, "structure_is_from": "the Materials Project"}, {"formula": "La2Au", "space_group": "Pnma", "share_of_atoms": 0.429, "formation_energy_eV_per_atom": -0.632, "structure_is_from": "the Materials Project"}, {"formula": "La2NiAu", "space_group": "Pnma", "share_of_atoms": 0.095, "formation_energy_eV_per_atom": -0.585, "structure_is_by_analogy": true}], "energy_above_that_mixture_meV_per_atom": 30}, "notes_on_the_results": {"notes": ["DFT often gives a metal weak moments that the real one lacks, so this one's may not be real."]}, "run_times": {"relaxation_and_ground_state": ["The learned potential PET-OMat, first guess at the structure, which DFT may not use (12 atoms): 8 s on 4 vCPUs (AMD EPYC).", "Our DFT code, r²SCAN single point, 2 runs (12 atoms): 21 s (96 k-points, light settings) and 50 s (24 k-points, spin-polarised) on 4 vCPUs (AMD EPYC).", "Our DFT code, r²SCAN single point, 12 runs (12 atoms, spin-polarised): from 20 s (96 k-points, light settings) to 2.2 min (252 k-points) on 16 vCPUs (AMD EPYC), summing to 10 min.", "Our DFT code, r²SCAN relaxation (12 atoms, 120 k-points, spin-polarised, 5 steps): 70 s on 16 vCPUs (AMD EPYC).", "Our DFT code, r²SCAN single point with band energies (12 atoms, 252 k-points, bands at 176 k-points, spin-polarised): 3.3 min on 16 vCPUs (AMD EPYC).", "Our DFT code, r²SCAN single point with density of states (12 atoms, 48 k-points, 384-point k-mesh for the density of states, spin-polarised): 70 s on 16 vCPUs (AMD EPYC).", "Our DFT code, r²SCAN+SOC single point with density of states (12 atoms, 48 k-points, 384-point k-mesh for the density of states): 4.2 min on 16 vCPUs (AMD EPYC).", "Together these used 5.4 vCPU-hours."]}}